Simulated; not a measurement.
{"formula": "Sc4CoPt3", "space_group": "Pmmm", "property": "Bader charges", "method": {"name": "r²SCAN, with Bader's analysis of the density", "program": "our DFT code", "known_error": "In our tests on over 100 crystals, our DFT code's and VASP's mean charges of an element differed by 0.01 e in the median, and by about 0.3 e at most, in perchlorates, where our DFT code's match a calculation with all the electrons."}, "notes": ["Sites are numbered by element in the order of the structure's list, and are given only where an element's atoms differ by 0.05 e or more.", "A Bader charge is not an oxidation state: in a salt it's usually smaller, and in an alloy it also counts how the atoms share the space.", "Our own script averages the atoms' charges, and gives any maximum of the density on a bond between two like atoms of a non-metal or metalloid to those atoms.", "Electrons between the atoms, as in an electride, count as an atom's unless the density has a maximum there.", "The values leave out spin–orbit coupling.", "The remaining notes are on the crystal's structure and ground state.", "r²SCAN puts the magnetic metals Cr, Fe and Co too low in energy beside many of their compounds, so one that has been made can seem unstable, most of all where that element is among its competing phases.", "r²SCAN can give a metal moments that are too large, or that the real one lacks, and can choose the wrong order."], "values": {"mean_charges_e": {"Sc": 1.62, "Co": -1.09, "Pt": -1.8}, "charges_of_unlike_sites_e": {"Sc1": 1.57, "Sc2": 1.68, "Sc3": 1.62, "Pt1": -1.67, "Pt2": -1.86}, "mean_basin_volumes_Å3": {"Sc": 10.3, "Co": 20.0, "Pt": 25.7}}, "structure": {"cell": {"a": 3.316, "b": 4.565, "c": 9.122}, "sites": [["Sc", "1a", 0, 0, 0], ["Sc", "1c", 0, 0, 0.5], ["Sc", "2r", 0, 0.5, 0.2436], ["Co", "1f", 0.5, 0.5, 0], ["Pt", "1h", 0.5, 0.5, 0.5], ["Pt", "2s", 0.5, 0, 0.2494]], "relaxed_in": "r²SCAN", "starting_structure": "a calculated one from the Alexandria database"}, "ground_state": {"method": "r²SCAN", "program": "our DFT code", "energy_above_hull_meV_per_atom": 8, "magnetic_order": "antiferromagnetic"}, "run_times": {"this_property": ["Our DFT code, r²SCAN single point with Bader charges (16 atoms, 320 k-points, spin-polarised): 86 s on 16 vCPUs (AMD EPYC)."]}}